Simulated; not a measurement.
{"formula": "Ni8BAs2", "space_group": "C2/m", "property": "relaxed structure and formation energy", "method": {"name": "r²SCAN", "program": "dft", "known_error": "On alloys and other crystals with few anions or none in our tests, it missed measured formation enthalpies by 0.05 eV per atom and volumes by 1.5% on average. Its competing phases and elements may have used any of our builds. Put on one zero, their energies agreed within 0.13 meV per atom in nine of ten, but about one magnetic run in fifty ended in another state."}, "notes": ["A learned potential took the relaxation's first steps, and DFT finished it. No distortion of lower symmetry was looked for, except any that an order of spins or orbitals brings, so the crystal may be unstable against one.", "The hull is built from a list of measured and predicted phases of these elements, in the same method. Most of those were relaxed by a learned potential and then loosely by DFT, which in a few left the potential's cell as it was.", "In our tests the cohesive energies of 22 transition metals missed by 0.4 eV per atom on average, and a compound carries its elements' errors in proportion.", "The states at the Fermi level are averaged over about 0.1 eV.", "A label such as Ni1 counts that element's sites, in the structure's order.", "Our list of phases has no other structure of this formula, so none was compared."], "structure": {"cell": {"a": 12.958, "b": 3.839, "c": 5.102, "beta": 110.93}, "sites": [["Ni", "4i", 0.0967, 0, 0.4057], ["Ni", "4i", 0.1463, 0, 0.945], ["Ni", "4i", 0.3004, 0, 0.7289], ["Ni", "4i", 0.4842, 0, 0.2131], ["B", "2a", 0, 0, 0], ["As", "4i", 0.3259, 0, 0.3093]], "relaxed_in": "r²SCAN", "before_relaxation": {"source": "a calculated one from the Alexandria database", "space_group": "C2/m", "cell": {"a": 13.106, "b": 3.89, "c": 5.143, "beta": 111.01}, "sites": [["Ni", "4i", 0.0965, 0, 0.4062], ["Ni", "4i", 0.1453, 0, 0.944], ["Ni", "4i", 0.3006, 0, 0.7305], ["Ni", "4i", 0.4845, 0, 0.2142], ["B", "2a", 0, 0, 0], ["As", "4i", 0.3257, 0, 0.3089]]}}, "values": {"formation_energy_eV_per_atom": -0.152, "energy_above_hull_meV_per_atom": 74, "cohesive_energy_eV_per_atom": 4.62, "band_gap_eV": 0.0, "states_at_fermi_level_per_eV_per_atom": 0.46, "unenhanced_sommerfeld_coefficient_mJ_per_K2_per_mol_of_atoms": 1.09, "density_g_per_cm3": 8.83, "volume_Å3_per_atom": 10.77, "magnetic_order": "none", "dimensions_of_bonding": 3, "is_polar": false, "nearest_neighbours_Å": {"Ni–B": 2.0, "Ni–As": 2.27}, "neighbours": {"Ni1": "1 B at 2.00 Å, 7 Ni at 2.40 to 2.65 Å and 2 As at 2.40 Å [1 more As at 3.18 Å]", "Ni2": "1 B at 2.01 Å, 3 As (1 at 2.40 and 2 at 2.41 Å) and 7 Ni at 2.47 to 2.65 Å [NiBAs₃ tetrahedron, angles 97 to 126°]", "Ni3": "4 As (1 at 2.28, 2 at 2.48 and 1 at 2.86 Å) and 8 Ni at 2.47 to 2.75 Å", "Ni4": "2 B at 2.25 Å, 2 As at 2.27 and 2.78 Å and 8 Ni at 2.35 to 2.81 Å [NiB₂As₂ tetrahedron, uneven bonds, angles 103 to 117°]", "B": "8 Ni (2 at 2.00, 2 at 2.01 and 4 at 2.25 Å) [distorted BNi₈ cube]", "As": "11 Ni at 2.27 to 2.86 Å"}, "lowest_mixture_of_other_formulas": [{"formula": "Ni12As5", "space_group": "I4/m", "share_of_atoms": 0.618, "formation_energy_eV_per_atom": -0.224, "structure_is_by_analogy": true}, {"formula": "Ni3B", "space_group": "Pnma", "share_of_atoms": 0.364, "formation_energy_eV_per_atom": -0.241, "structure_is_from": "the Materials Project"}, {"formula": "Ni", "share_of_atoms": 0.018}], "energy_above_that_mixture_meV_per_atom": 74}, "notes_on_the_results": {"notes": ["Through its 2 to 4 As, each Ni shares a face with 0 to 1 Ni, edges with 1 to 7 Ni, and corners with 16 to 23 Ni (Ni–As–Ni 55 to 171°). That count leaves out B.", "The formation energy is relative to ferromagnetic fcc Ni, α-rhombohedral B and black As (not its usual form).", "No lower state came from starting with parallel or opposed spins."]}, "run_times": {"relaxation_and_ground_state": ["The learned potential PET-OMat, first guess at the structure, which DFT may not use (11 atoms): 9 s on 4 vCPUs (AMD EPYC).", "r²SCAN single point, 3 runs (11 atoms): from 23 s (315 k-points, light settings) to 40 s (360 k-points, light settings) on 4 vCPUs (Intel Xeon), summing to 97 s.", "r²SCAN single point, 9 runs: from 13 s (11 atoms, 315 k-points, spin-polarised, light settings) to 48 s (22 atoms, 180 k-points, spin-polarised, light settings) on 16 vCPUs (Intel Xeon), summing to 3.8 min.", "r²SCAN relaxation (11 atoms, 320 k-points, 5 steps): 26 s on 16 vCPUs (Intel Xeon).", "r²SCAN single point with band energies (11 atoms, 384 k-points, bands at 524 k-points): 27 s on 16 vCPUs (Intel Xeon).", "Together these used 82 vCPU-minutes."]}}